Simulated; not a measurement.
{"material": "HfO2 with Sc on 6.25% of the cation sites and compensating vacancies on 1.56% of the O sites, as a (111) film at -1% biaxial strain", "wanted": "its permittivity, stiffness and piezoelectric constants", "series": ["Fluorite oxides with 2 Sc on cation sites and 1 anion vacancy, in a cell of 32 formula units, as a (111) film at -1% strain: the host changes", "HfO2 with 2 X on cation sites and 1 anion vacancy, in a cell of 32 formula units, as a (111) film at -1% strain: the element X changes", "HfO2 with 2 Sc on cation sites and 1 anion vacancy, in a cell of 32 formula units, as a (111) film: the strain changes"], "method": "Plane-wave PAW DFT in our DFT code, at 0 K, in a neutral periodic cell of 32 formula units, Hf30Sc2O63, with a smooth cutoff centred at 570 eV (510 in HSE06). Structures were searched with the learned potential PET-MAD, and relaxed on the forces of r²SCAN+rVV10. The cations are in one fixed quasi-random arrangement. Vacancies and guest anions are on the lowest sites that a search of each stress-free phase found. The search for the tetragonal phase leans against forms in which Hf and Zr lose their eighth bond, so such a form can lie lower. The film is a bulk cell with no surfaces, whose plane is held at this strain from the same composition's stress-free polar phase (positive is tensile). It can stretch and shear out of that plane. The other phases are clamped to that plane, each in the lowest of the orientations that fit it best. One that wasn't found may last in an orientation that fits less well. Values in r²SCAN, PBEsol and LDA are each relaxed again in that functional, on its own lattice. Gaps are between the last filled and the first empty level on four k-points that include Γ, after a search for lower electronic states, and HSE06's are on the r²SCAN+rVV10 structures. Optical permittivities and Born charges are by perturbation theory, on k-points that our DFT code refines. The ions' harmonic response, the stiffness and the Berry phases are by finite differences on the k-point (¼, ¼, ¼).", "definitions": "Permittivities are relative and at fixed strain, stiffnesses are at fixed field, and piezoelectric constants are the proper ones. All are those of one domain, with no part from moving walls, hopping defects or a change of phase. Axes 1, 2 and 3 are x, y and z, which lie along or near each cell's a, b and c. In the polar phase a is the long axis, and c points along the polarisation as counted from the fluorite structure. The tetragonal phase has a cell like the fluorite's, and its fourfold axis is that of its largest shift, which is usually a. d33f is along the normal of the film, with the plane across it clamped. A mean is a third of the trace. Stiffnesses are the slopes of the stress in the strained state, and C13 is that of σ3. The effective polar frequency is that at which one vibration with all the Born charges' strength would give the ions' part of the permittivity. The shifts are means along axis 3, for a field or a strain along it, and linearity is tested only there. Coordinations are Hoppe's effective ones.", "known_errors": ["Mean errors of r²SCAN+rVV10 against measurements at room temperature, with marks that were set beforehand: monoclinic and polar fluorites' static permittivity, 17% on 4 values (mark 25%); bulk yttria-stabilised zirconia's static permittivity, 21% on 4 values (mark 20%) and 44% on 1 change with doping, which misses; doped tetragonal and cubic films' static permittivity, 41% on 6 values (mark 25%), which misses; yttria-stabilised zirconia's optical permittivity, 9% on 1 value (mark 10%).", "For HfO2 and its alloys alone, the sizes were off by these amounts: static permittivity −31 to +145% (8 values).", "For ZrO2 and its alloys alone, the sizes were off by these amounts: static permittivity −11 to +27% (6 values); optical permittivity +9% (1 value).", "Laboratories differ by up to about half on these permittivities. Stiffnesses, piezoelectric constants, strained films and uncompensated vacancies weren't checked against measurements.", "Against denser k-meshes, in one or two doped cells, the semilocal permittivities, stiffnesses and e33 moved by 0.2% at most, and the shears' e by under 2%, but the one k-point splits tetragonal HfO2's two equal principal values by up to 6%.", "In 16 polar cells VASP, along our DFT code's patterns of shifts, differed on average by 2.9% in the ions' part of ε33, 3.7% in e33 and 0.6% in C33.", "In 3 doped hafnias, the standard deviation between two or three quasi-random arrangements was 0 to 2% in the monoclinic phase's mean static permittivity, 1 to 5% in the polar one's, 18 to 39% in the tetragonal one's and 7 to 43% in e33.", "In 5 doped zirconias, the standard deviation between two or three quasi-random arrangements was 0 to 1% in the monoclinic phase's mean static permittivity, 1 to 10% in the polar one's, 2 to 7% in the tetragonal one's and 3 to 32% in e33."], "doubts": ["Some of these results are doubtful; see the notes after them."], "phases": {"polar orthorhombic (Pca2₁)": {"mean_static_permittivity": {"r²SCAN+rVV10": 20.1, "r²SCAN": 20.7, "PBEsol": 21.4, "LDA": 20.4}, "static_permittivity_normal_to_the_film": {"r²SCAN+rVV10": 20.6, "r²SCAN": 21.2, "PBEsol": 21.9, "LDA": 20.8}, "static_permittivity_11_22_33": {"r²SCAN+rVV10": [18.0, 21.3, 21.1], "r²SCAN": [18.5, 22.0, 21.6], "PBEsol": [19.2, 23.0, 22.0], "LDA": [18.3, 21.9, 20.9]}, "mean_optical_permittivity": {"r²SCAN+rVV10": 4.7, "r²SCAN": 4.68, "PBEsol": 5.1, "LDA": 5.13}, "e33_C_per_m2": {"r²SCAN+rVV10": -1.31, "r²SCAN": -1.16, "PBEsol": -1.26, "LDA": -1.42}, "e31_C_per_m2": {"r²SCAN+rVV10": -1.12, "r²SCAN": -1.31, "PBEsol": -1.11, "LDA": -0.9}, "e32_C_per_m2": {"r²SCAN+rVV10": -1.34, "r²SCAN": -1.32, "PBEsol": -1.3, "LDA": -1.29}, "e15_C_per_m2": {"r²SCAN+rVV10": -0.14, "r²SCAN": -0.19, "PBEsol": -0.14, "LDA": -0.09}, "e24_C_per_m2": {"r²SCAN+rVV10": 0.63, "r²SCAN": 0.63, "PBEsol": 0.67, "LDA": 0.7}, "d33f_pm_per_V": {"r²SCAN+rVV10": -1.8, "r²SCAN": -1.93, "PBEsol": -1.77, "LDA": -1.53}, "C11_C22_C33_GPa": {"r²SCAN+rVV10": [422, 413, 411], "r²SCAN": [405, 412, 414], "PBEsol": [402, 393, 393], "LDA": [436, 413, 407]}, "C23_C13_C12_GPa": {"r²SCAN+rVV10": [140, 132, 171], "r²SCAN": [139, 125, 162], "PBEsol": [136, 130, 165], "LDA": [146, 146, 184]}, "C44_C55_C66_GPa": {"r²SCAN+rVV10": [94, 97, 135], "r²SCAN": [92, 92, 130], "PBEsol": [86, 90, 127], "LDA": [91, 98, 136]}, "gap_eV": {"r²SCAN+rVV10": 3.87, "r²SCAN": 3.97, "PBEsol": 3.5, "LDA": 3.44, "HSE06": 5.03}, "lattice_constants_A": {"r²SCAN+rVV10": [5.198, 4.996, 5.048], "r²SCAN": [5.212, 5.008, 5.063], "PBEsol": [5.195, 4.995, 5.046], "LDA": [5.149, 4.955, 5.001]}, "what_explains_them_in_r²SCAN+rVV10": {"angles_deg": [89.2, 89.2, 89.4], "volume_per_cation_site_A3": 32.76, "density_g_per_cm3": 10.22, "by_element": {"Sc": {"coordination": 6.3, "bond_A": 2.129, "bader_charge_e": 2.11, "mean_born_charge_e": 3.9, "shift_against_O_pm_per_MV_per_cm": 0.82, "shift_against_O_pm_per_percent_of_strain": -1.25}, "Hf": {"coordination": 6.7, "bond_A": 2.122, "bader_charge_e": 2.73, "mean_born_charge_e": 5.18, "shift_against_O_pm_per_MV_per_cm": 0.66, "shift_against_O_pm_per_percent_of_strain": -0.97}, "O": {"coordination": 3.4, "bond_A": 2.121, "bader_charge_e": -1.36, "mean_born_charge_e": -2.59}}, "mean_stress_in_the_plane_GPa": -4.0, "anions'_mean_polar_shift_A": 0.279, "vacancies'_and_guest_anions'_sites": [{"what": "anion vacancy", "bonded_sites": ["Hf", "Hf", "Sc"], "nearest_dopant_A": 2.0}], "effective_polar_frequency_per_cm": 319, "ions'_part_of_the_permittivity_33": {"linear": 16.4, "between fields of ±1 MV/cm": 16.4}, "with_the_ions_clamped": {"e33_C_per_m2": 0.59, "C33_GPa": 459}, "ions'_part_of_e33_C_per_m2": {"linear": -1.91, "between strains of ±0.5%": -1.91}}}, "tetragonal (P4₂/nmc)": {"orientation": "It has its fourfold axis at about 55° to the film's normal.", "mean_static_permittivity": {"r²SCAN+rVV10": 31.7, "r²SCAN": 33.4, "PBEsol": 33.2, "LDA": 36.2}, "static_permittivity_normal_to_the_film": {"r²SCAN+rVV10": 31.9, "r²SCAN": 31.4, "PBEsol": 33.0, "LDA": 40.3}, "static_permittivity's_principal_values": {"r²SCAN+rVV10": [19.3, 36.2, 39.7], "r²SCAN": [19.4, 34.9, 45.8], "PBEsol": [20.8, 36.6, 42.3], "LDA": [20.3, 38.8, 49.5]}, "mean_optical_permittivity": {"r²SCAN+rVV10": 4.71, "r²SCAN": 4.68, "PBEsol": 5.11, "LDA": 5.15}, "gap_eV": {"r²SCAN+rVV10": 4.67, "r²SCAN": 4.68, "PBEsol": 4.18, "LDA": 4.21, "HSE06": 5.86}, "lattice_constants_A": {"r²SCAN+rVV10": [5.142, 5.072, 5.076], "r²SCAN": [5.166, 5.086, 5.088], "PBEsol": [5.136, 5.073, 5.075], "LDA": [5.079, 5.019, 5.029]}, "share_of_Hf_and_Zr_with_eight_bonds_of_those_that_vacancies_allow": {"r²SCAN+rVV10": 0.5, "r²SCAN": 0.34, "PBEsol": 0.42, "LDA": 0.69}, "what_explains_them_in_r²SCAN+rVV10": {"angles_deg": [88.0, 89.5, 89.2], "volume_per_cation_site_A3": 33.08, "density_g_per_cm3": 10.123, "by_element": {"Sc": {"coordination": 6.0, "bond_A": 2.138, "bader_charge_e": 2.12, "mean_born_charge_e": 3.93, "shift_against_O_pm_per_MV_per_cm": 1.53}, "Hf": {"coordination": 6.6, "bond_A": 2.131, "bader_charge_e": 2.73, "mean_born_charge_e": 5.19, "shift_against_O_pm_per_MV_per_cm": 1.44}, "O": {"coordination": 3.4, "bond_A": 2.132, "bader_charge_e": -1.37, "mean_born_charge_e": -2.6}}, "mean_stress_in_the_plane_GPa": 0.6, "anions'_mean_tetragonal_shift_along_a_b_c_A": [0.27, 0.0, 0.02], "vacancies'_and_guest_anions'_sites": [{"what": "anion vacancy", "bonded_sites": ["Hf", "Hf", "Hf", "Sc"], "nearest_dopant_A": 2.0}], "effective_polar_frequency_per_cm": 239, "ions'_part_of_the_permittivity_33": {"linear": 34.7, "between fields of ±1 MV/cm": 35.0}}}, "monoclinic (P2₁/c)": {"orientation": "It has its long axis (when stress-free) at about 55° to the film's normal, its twofold axis at about 55° to the film's normal and the normal within its acute angle.", "mean_static_permittivity": {"r²SCAN+rVV10": 21.5, "r²SCAN": 21.8, "PBEsol": 22.0, "LDA": 21.1}, "static_permittivity_normal_to_the_film": {"r²SCAN+rVV10": 20.4, "r²SCAN": 20.6, "PBEsol": 21.2, "LDA": 20.4}, "static_permittivity's_principal_values": {"r²SCAN+rVV10": [15.1, 20.6, 28.9], "r²SCAN": [15.1, 21.1, 29.3], "PBEsol": [15.8, 21.4, 29.0], "LDA": [15.5, 20.3, 27.5]}, "mean_optical_permittivity": {"r²SCAN+rVV10": 4.54, "r²SCAN": 4.51, "PBEsol": 4.91, "LDA": 4.94}, "gap_eV": {"r²SCAN+rVV10": 4.2, "r²SCAN": 4.26, "PBEsol": 3.79, "LDA": 3.75, "HSE06": 5.37}, "lattice_constants_A": {"r²SCAN+rVV10": [5.037, 5.148, 5.347], "r²SCAN": [5.048, 5.161, 5.367], "PBEsol": [5.038, 5.147, 5.347], "LDA": [4.996, 5.106, 5.293]}, "what_explains_them_in_r²SCAN+rVV10": {"angles_deg": [84.4, 87.7, 89.5], "volume_per_cation_site_A3": 34.47, "density_g_per_cm3": 9.715, "by_element": {"Sc": {"coordination": 5.6, "bond_A": 2.097, "bader_charge_e": 2.11, "mean_born_charge_e": 3.92, "shift_against_O_pm_per_MV_per_cm": 0.6}, "Hf": {"coordination": 6.3, "bond_A": 2.112, "bader_charge_e": 2.73, "mean_born_charge_e": 5.15, "shift_against_O_pm_per_MV_per_cm": 0.47}, "O": {"coordination": 3.3, "bond_A": 2.114, "bader_charge_e": -1.36, "mean_born_charge_e": -2.58}}, "mean_stress_in_the_plane_GPa": 0.2, "vacancies'_and_guest_anions'_sites": [{"what": "anion vacancy", "bonded_sites": ["Hf", "Hf", "Sc"], "nearest_dopant_A": 2.1}], "effective_polar_frequency_per_cm": 299, "ions'_part_of_the_permittivity_33": {"linear": 11.7, "between fields of ±1 MV/cm": 11.8}}}}, "changes": {"from": "HfO2 with Sc on 6.25% of the cation sites and compensating vacancies on 1.56% of the O sites, as a (111) film at 0% biaxial strain", "the polar phase's static permittivity normal to the film": {"r²SCAN+rVV10": 0.0, "r²SCAN": 0.0, "PBEsol": 0.0, "LDA": 0.0, "methods_agree_on_the_sign": "too close to tell"}, "the polar phase's e33, in C/m²": {"r²SCAN+rVV10": -0.13, "r²SCAN": -0.09, "PBEsol": -0.13, "LDA": -0.16, "methods_agree_on_the_sign": "yes"}, "the polar phase's d33 with its plane clamped, in pm/V": {"r²SCAN+rVV10": -0.45, "r²SCAN": -0.46, "PBEsol": -0.48, "LDA": -0.48, "methods_agree_on_the_sign": "yes"}, "the tetragonal phase's static permittivity normal to the film, with its fourfold axis at about 55° to the film's normal": {"r²SCAN+rVV10": 5.0, "r²SCAN": 3.3, "PBEsol": 5.7, "LDA": 14.6, "methods_agree_on_the_sign": "yes", "note": "In at least one method the other case's tetragonal cell is far from its pure phase."}, "the monoclinic phase's static permittivity normal to the film, with its long axis (when stress-free) at about 55° to the film's normal, its twofold axis at about 55° to the film's normal and the normal within its acute angle": {"r²SCAN+rVV10": -0.5, "r²SCAN": -0.5, "PBEsol": -0.3, "LDA": -0.2, "methods_agree_on_the_sign": "too close to tell", "note": "In at least one method the other case's monoclinic cell is far from its pure phase."}}, "r²SCAN+rVV10_structure_of_the_polar_phase": {"cell_A": [[10.395, 0.055, 0.085], [0.051, 9.992, 0.085], [0.051, 0.055, 10.095]], "fractional_positions": {"Sc": "0.9850 0.9954 0.9979; 0.7748 0.4710 0.7398", "Hf": "0.9833 0.9910 0.5026; 0.0145 0.7577 0.7548; 0.0176 0.7603 0.2509; 0.9810 0.4918 0.9977; 0.9835 0.4921 0.4988; 0.0174 0.2559 0.7518; 0.0175 0.2584 0.2486; 0.7672 0.9872 0.7505; 0.7693 0.9941 0.2522; 0.7425 0.7684 0.0179; 0.7345 0.7580 0.4998; 0.7664 0.4905 0.2511; 0.7353 0.2584 0.0010; 0.7337 0.2571 0.4984; 0.4847 0.9922 0.9957; 0.4834 0.9952 0.4967; 0.5002 0.7652 0.7413; 0.5152 0.7596 0.2498; 0.4870 0.4917 0.0016; 0.4858 0.4895 0.5018; 0.5185 0.2596 0.7520; 0.5160 0.2594 0.2499; 0.2602 0.9925 0.7498; 0.2656 0.9904 0.2474; 0.2308 0.7601 0.0007; 0.2302 0.7583 0.4990; 0.2671 0.4885 0.7504; 0.2666 0.4907 0.2497; 0.2322 0.2602 0.0023; 0.2329 0.2593 0.4993", "O": "0.8641 0.8507 0.8777; 0.8803 0.8498 0.6270; 0.8697 0.8548 0.3780; 0.8812 0.8543 0.1310; 0.9155 0.5938 0.8218; 0.8160 0.5868 0.5657; 0.9343 0.5886 0.3171; 0.8141 0.5894 0.0698; 0.8740 0.3456 0.8755; 0.8842 0.3483 0.6226; 0.8681 0.3543 0.3746; 0.8823 0.3563 0.1250; 0.9340 0.0835 0.8084; 0.8125 0.0845 0.5676; 0.9342 0.0901 0.3217; 0.8163 0.0906 0.0723; 0.6197 0.8623 0.8726; 0.6289 0.8944 0.6255; 0.6172 0.8942 0.3748; 0.6321 0.9018 0.1261; 0.5715 0.6554 0.5810; 0.6845 0.6626 0.3185; 0.5714 0.6606 0.0666; 0.6224 0.3983 0.8740; 0.6323 0.3892 0.6232; 0.6179 0.3960 0.3742; 0.6330 0.3945 0.1259; 0.6808 0.1528 0.8249; 0.5643 0.1602 0.5682; 0.6830 0.1619 0.3192; 0.5632 0.1619 0.0667; 0.3630 0.8557 0.8723; 0.3769 0.8565 0.6204; 0.3671 0.8536 0.3730; 0.3851 0.8542 0.1212; 0.4441 0.5901 0.8193; 0.3202 0.5924 0.5728; 0.4349 0.5894 0.3204; 0.3184 0.5904 0.0695; 0.3711 0.3548 0.8758; 0.3829 0.3534 0.6256; 0.3693 0.3553 0.3763; 0.3816 0.3539 0.1257; 0.4368 0.0827 0.8125; 0.3138 0.0887 0.5669; 0.4343 0.0882 0.3160; 0.3183 0.0874 0.0647; 0.1164 0.8934 0.8743; 0.1299 0.8942 0.6255; 0.1175 0.8964 0.3756; 0.1353 0.8923 0.1274; 0.1827 0.6574 0.8196; 0.0654 0.6592 0.5710; 0.1840 0.6599 0.3209; 0.0635 0.6607 0.0677; 0.1188 0.3973 0.8744; 0.1339 0.3960 0.6255; 0.1181 0.3949 0.3741; 0.1326 0.3989 0.1249; 0.1866 0.1633 0.8199; 0.0659 0.1604 0.5677; 0.1865 0.1620 0.3169; 0.0679 0.1632 0.0698"}}, "notes_on_the_results": {"doubts": ["In every method the tetragonal cell has distorted with the cell's own period, and only 34 to 69% of the Hf and Zr that could have eight bonds keep them. That can halve its permittivity.", "In every method the monoclinic cell lies 26 to 29% of the way from the pure phase to the tetragonal phase, so its permittivity can be far from an undistorted one's."]}, "run_times": ["one phase's search with PET-MAD, and its r²SCAN+rVV10 relaxations in our DFT code, 3 runs (95 atoms): 795 to 1,087 s each on 4 vCPUs (AMD EPYC).", "one phase's search with PET-MAD, and its r²SCAN+rVV10 relaxations in our DFT code, 3 runs (95 atoms): 920 to 1,996 s each on 8 vCPUs (AMD EPYC).", "one phase's r²SCAN+rVV10 relaxations in our DFT code as a clamped film, with starts and steps from PET-MAD, 3 runs (95 atoms): 183 to 596 s each on 8 vCPUs (AMD EPYC 9755).", "r²SCAN+rVV10 relaxations and responses to fields and strains, for 3 phases, in our DFT code (95 atoms): 17,654 s on 8 vCPUs (Intel Xeon).", "the phases relaxed again in r²SCAN, in our DFT code, with steps from PET-MAD (95 atoms): 563 s on 8 vCPUs (AMD EPYC).", "r²SCAN relaxations and responses to fields and strains, for 3 phases, in our DFT code (95 atoms): 4,157 s on 16 vCPUs (Intel Xeon).", "the phases relaxed again in PBEsol, in our DFT code, with steps from PET-MAD (95 atoms): 124 s on 8 vCPUs (AMD EPYC).", "PBEsol relaxations and responses to fields and strains, for 3 phases, in our DFT code (95 atoms): 1,464 s on 16 vCPUs (AMD EPYC).", "the phases relaxed again in LDA, in our DFT code, with steps from PET-MAD (95 atoms): 662 s on 8 vCPUs (Intel Xeon).", "LDA relaxations and responses to fields and strains, for 3 phases, in our DFT code (95 atoms): 1,281 s on 16 vCPUs (AMD EPYC).", "HSE06 single points in our DFT code, with a search for lower electronic states (95 atoms): 1,989 s on 16 vCPUs (Intel Xeon)."]}